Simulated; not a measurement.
{"formula": "AgMnSnSe4", "space_group": "Imma", "property": "plasma frequency and Fermi velocity", "method": {"name": "r²SCAN", "program": "The DFT code and BoltzTraP2 26.3.1", "known_error": "In our tests on 28 metals, its plasma frequencies missed the measured ones by 13% in the median and were mostly too high, most of all in the magnets Fe and FeSn, at 1.7 and 2.6 times the measured."}, "notes": ["BoltzTraP2 interpolated the bands from 280 irreducible k-points. The sums over the Fermi surface are at 300 K, without spin–orbit coupling. The plasma frequency is Drude's, unscreened. All electrons are taken to have one mean free path λ, which isn't calculated. Correlations that make electrons heavier are left out.", "These are the figures of the magnetic order that is given, and can change much with that order.", "The remaining notes are on the crystal's structure and ground state.", "Without a U, r²SCAN can turn an insulating sulfide or selenide with moments into a metal, as r²SCAN did GaV₄S₈ in our tests, though most such metals had no gap in HSE06 either.", "r²SCAN can give a metal moments that are too large, or that the real one lacks, and can choose the wrong order."], "structure": {"cell": {"a": 7.796, "b": 8.001, "c": 10.918}, "sites": [["Ag", "4e", 0, 0.25, 0.6419], ["Mn", "4c", 0.25, 0.25, 0.25], ["Sn", "4a", 0, 0, 0], ["Se", "8h", 0, 0.0304, 0.2452], ["Se", "8i", 0.2399, 0.25, 0.0118]], "relaxed_in": "r²SCAN", "starting_structure": "a calculated one from the Alexandria database"}, "values": {"plasma_frequency_eV": 1.61, "rms_fermi_velocity_1e5_m_per_s": 2.69, "resistivity_times_mean_free_path_1e-16_ohm_m2": 56.6, "lowest_plasma_frequency_eV": 1.46, "highest_plasma_frequency_eV": 1.73, "resistivity_times_mean_free_path_along_best_axis_1e-16_ohm_m2": 46.0, "resistivity_times_mean_free_path_along_worst_axis_1e-16_ohm_m2": 65.5, "spin_polarisation_of_current_percent": 70}, "ground_state": {"method": "r²SCAN", "program": "dft", "energy_above_hull_meV_per_atom": 10, "magnetic_order": "ferromagnetic"}, "notes_on_the_results": {"notes": ["The plasma frequency is 1.73 eV along b, 1.61 along a and 1.46 along c, with a root mean square of 1.61.", "The resistivity times λ is 46.0 × 10⁻¹⁶ Ω m² along b, 62.4 along a and 65.5 along c, with a harmonic mean of 56.6.", "The mean plasma frequency is 1.48 eV for the majority spin and 0.62 eV for the minority spin, which add in squares. In these sums the two spins have 0.30 and 0.03 states per eV and atom, with root-mean-square velocities of 2.62 and 3.26 × 10⁵ m/s. With one relaxation time, the current's spin polarisation is 70%, in favour of the majority spin."]}, "run_times": {"this_property": ["r²SCAN single point with band energies, 5 runs (14 atoms, 288 k-points, spin-polarised): from 40 s (bands at 46 k-points) to 89 s (bands at 320 k-points) on 16 vCPUs (AMD EPYC), summing to 5.1 min.", "BoltzTraP2, band interpolation and Boltzmann transport, 3 runs (14 atoms, 9 bands): from 3 s (46 irreducible k-points) to 4 s (280 irreducible k-points) on 4 vCPUs, summing to 10 s.", "Together these used 83 vCPU-minutes."]}}